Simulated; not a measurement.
{"formula": "Y2Al3", "space_group": "Fdd2", "property": "magnetic ground state among collinear orders", "method": {"name": "r²SCAN", "program": "dft", "known_error": "On metals with no moment on V to Ni or in an f shell in our tests, it told rightly whether a magnet has a net moment or is an antiferromagnet in 4 of 7, gave moments to 7 of 18 that have no magnetic order, and made weak magnets' moments several times too large. Its competing phases and elements may have used one too. Put on one zero, their energies agreed within 0.13 meV per atom in nine of ten, but about one magnetic run in fifty ended in another state."}, "notes": ["The moments are spins alone, and a site's is that within a sphere whose radius is about 0.4 of its atom's shortest bond.", "The polarisation is averaged over about 0.1 eV.", "This is the lowest state found from seven collinear starts."], "caution": "Some of these results are doubtful; see the notes after them.", "structure": {"cell": {"a": 10.136, "b": 15.065, "c": 5.906}, "sites": [["Y", "16b", 0.0777, 0.1986, 0], ["Al", "8a", 0, 0, 0.1859], ["Al", "16b", 0.0734, 0.1207, 0.5024]], "relaxed_in": "r²SCAN", "starting_structure": "a calculated one from the Alexandria database"}, "values": {"magnetic_order": "ferromagnetic", "kind_of_order_is_decided_in_this_method": false, "net_moment_μB_per_formula_unit": 0.18, "magnetisation_T": 0.018, "site_moments_μB": {"Y": 0.03}, "spin_polarisation_at_fermi_level_percent": 13}, "ground_state": {"method": "r²SCAN", "program": "dft", "energy_above_hull_meV_per_atom": 44}, "notes_on_the_results": {"notes": ["Its moments are too faint for the states to be ranked, so the kind of order isn't decided.", "DFT often gives a metal weak moments that the real one lacks, so this one's may not be real."]}}